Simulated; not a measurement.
{"property": "how strain changes a hop's barrier", "host": "bcc Nb", "formula": "Nb", "defect": "Re on a site of Nb paired with a vacancy of Nb", "symbol": "Re_Nb–v_Nb", "method": "Plane-wave PAW DFT, in a supercell of 128 sites with 4×4×4 k-points, Methfessel–Paxton smearing of 0.2 eV and the defect's own symmetry, at 0 K and without vibrations, dispersion or spin–orbit coupling. The starts are the lowest form and the highest saddle of the lowest path for long-range travel that a search with elastic bands had found in r²SCAN, without strain and with an older build. That path keeps the vacancy within 4.7 Å of the guest. PBEsol relaxed the atoms to 0.005 eV/Å without strain, and to 0.01 at each strain of the series. The saddle, to twice those forces, came from a minimum-mode search on 2×2×2 k-points that tested its curvature and order once but not its ends, and was mostly followed by relaxations across that mode and our own Newton steps along it. r²SCAN and RPBE each moved the atoms again, without strain. Each method has its own lattice and elastic constants, and its cutoff's middle is 390 eV in PBEsol, 450 eV in r²SCAN and 390 eV in RPBE. Each relaxed cell was searched for lower electronic states of that symmetry. A strained one starts from the unstrained structure and magnetic order, so another form may come lower under strain. Dipoles come from the stress less the perfect supercell's, averaged over the defect's own symmetry.", "known_error": "This kind missed its check against measurements. The main methods missed five measured migration volumes, all small and four of them in metals, by 93% of their mean size on average, and one in its sign. PBEsol came within 15% on average of ten activation volumes of diffusion in Cu, Ag, Au and Al, but those are mostly the vacancy's formation. Five interstitials' anisotropies at rest in bcc metals came within 4% on average, though four were measured only as one range. No compound or saddle's anisotropy was checked. The k-mesh suits the barrier and the migration volume, in which its error mostly cancels, but is coarse for each state's own relaxation volume and dipole. ", "definitions": "Strain and stress are positive in tension. The conventional cell's a lies along x and its b in the plane of x and y, and tensors are listed as xx, yy, zz, yz, xz and xy. The elastic dipole is minus the formation energy's slope in the strain, with the atoms' chemical potentials fixed. The relaxation volume is that energy's slope in the pressure, where 1 Å³ is 6.24 meV/GPa. It's the crystal's change of volume at a fixed number of sites. An atom's listed neighbours are only its nearest, and may leave out bonds that are over about a tenth longer. So these volumes and the series leave out the new site that a vacancy's atom may take elsewhere, which its formation volume and enthalpy would include. The barrier is the saddle's energy over the lowest form's, which needn't lie beside it, and leaves out the defect's formation. The migration dipole is the saddle's less the mean over the lowest form's orientations, and a positive migration volume means that pressure raises the barrier. Under biaxial strain the crystal is a film on the named plane with a free face, and under uniaxial stress a bar along the named direction with free sides, both by linear elasticity. Slopes are for the printed orientation under each equivalent plane or direction. The series takes at each sign the one that lowers the energy most, as if the defect could turn, and does so for the form and the saddle separately, so it gives the easiest copy of this hop, which needn't be enough for long-range travel. The barrier's slopes hold only while a strain splits the lowest form's orientations by less than kT.", "notes": ["PBEsol's C44 for niobium is about half the measured one."], "host_crystal": {"space_group": "Im-3m", "a_b_c_Å": {"PBEsol": [3.271, 3.271, 3.271], "r²SCAN": [3.303, 3.303, 3.303], "RPBE": [3.329, 3.329, 3.329]}, "volume_per_atom_Å3": {"PBEsol": 17.51, "r²SCAN": 18.02, "RPBE": 18.45}, "bulk_modulus_GPa": {"PBEsol": 182, "r²SCAN": 175, "RPBE": 163}, "elastic_constants_in_PBEsol_GPa": {"C11": 265, "C12": 141, "C44": 15}}, "lowest_form": {"structure_in_PBEsol": {"point_group_within_0.04_Å": "4mm", "in_words": "One Re has 8 Nb at 2.76 Å, and lies on a site of Nb, which in the perfect crystal has 8 neighbours at a mean 2.83 Å. A site of Nb, which in the perfect crystal has 8 neighbours at a mean 2.83 Å, is empty, with 8 Nb at 2.70 to 2.71 Å from its middle.", "nearest_atoms_Å": ["Re -1.66 0.00 0.00", "Nb 0.04 1.53 -1.53", "Nb 3.20 1.57 -1.57", "Nb 0.04 1.53 1.53", "Nb 3.20 1.57 1.57", "Nb 0.04 -1.53 -1.53", "Nb 0.04 -1.53 1.53", "Nb 3.20 -1.57 -1.57", "Nb 3.20 -1.57 1.57", "Nb -3.21 -1.61 -1.61", "Nb -3.21 -1.61 1.61", "Nb -3.21 1.61 -1.61", "Nb -3.21 1.61 1.61"]}, "Bader_charges_and_volumes_in_PBEsol": "Re -1.39 e and 21.7 Å³", "elastic_dipole_eV": {"PBEsol": [-12.7, -13.2, -13.2, 0.0, 0.0, 0.0], "r²SCAN": [-12.6, -12.8, -12.8, 0.0, 0.0, 0.0], "RPBE": [-12.0, -12.3, -12.3, 0.0, 0.0, 0.0]}, "relaxation_volume_Å3": {"PBEsol": -11.4, "r²SCAN": -11.7, "RPBE": -12.0}}, "saddle": {"structure_in_PBEsol": {"point_group_within_0.04_Å": "-3m", "in_words": "One Re lies between the sites, with 6 Nb at 2.74 Å. A site of Nb, which in the perfect crystal has 8 neighbours at a mean 2.83 Å, is empty, with 1 Nb at 2.56 Å and 6 Nb at 2.74 to 2.84 Å from its middle. A second has the same distances.", "nearest_atoms_Å": ["Re 0.00 0.00 0.00", "Nb -2.29 -2.29 2.29", "Nb 2.29 2.29 -2.29", "Nb -2.36 -2.36 -0.84", "Nb 2.36 -0.84 -2.36", "Nb 2.36 2.36 0.84", "Nb 0.84 -2.36 2.36", "Nb -0.84 2.36 -2.36", "Nb -2.36 0.84 2.36", "Nb 2.49 -0.81 0.81", "Nb -2.49 0.81 -0.81", "Nb -0.81 2.49 0.81", "Nb 0.81 0.81 2.49", "Nb 0.81 -2.49 -0.81", "Nb -0.81 -0.81 -2.49"]}, "Bader_charges_and_volumes_in_PBEsol": "Re -1.07 e and 24.5 Å³", "elastic_dipole_eV": {"PBEsol": [-12.8, -12.8, -12.8, 1.7, 1.7, -1.7], "r²SCAN": [-13.0, -13.0, -13.0, 2.0, 2.0, -2.0], "RPBE": [-11.5, -11.5, -11.5, 1.2, 1.2, -1.2]}, "relaxation_volume_Å3": {"PBEsol": -11.3, "r²SCAN": -11.9, "RPBE": -11.3}}, "hop": {"largest_moves_between_its_ends": "Re by (1.8, 1.8, -1.8) Å", "barrier_eV": {"PBEsol": 1.8, "r²SCAN": 1.91, "RPBE": 1.75}, "migration_dipole_eV": {"PBEsol": [0.2, 0.2, 0.2, 1.7, 1.7, -1.7], "r²SCAN": [-0.2, -0.2, -0.2, 2.0, 2.0, -2.0], "RPBE": [0.7, 0.7, 0.7, 1.2, 1.2, -1.2]}, "migration_volume_Å3": {"PBEsol": 0.2, "r²SCAN": -0.2, "RPBE": 0.7}, "slopes_of_the_barrier": {"meV_per_%_of_biaxial_strain": {"(1 1 0), (1 0 -1), (0 1 -1)": {"PBEsol": -43, "r²SCAN": -50, "RPBE": -34}, "(1 -1 0), (1 0 1), (0 1 1)": {"PBEsol": 41, "r²SCAN": 52, "RPBE": 27}}, "meV_per_%_of_strain_under_uniaxial_stress": {"[1 0 0], [0 1 0], [0 0 1]": {"PBEsol": -1, "r²SCAN": 1, "RPBE": -2}}}, "classical_rates_with_an_assumed_prefactor_of_1e13_per_s": {"at_400_°C": {"log10_of_hops_per_s": {"PBEsol": -0.5, "r²SCAN": -1.3, "RPBE": -0.1}, "factor_at_1_GPa_of_pressure": {"PBEsol": 0.98, "r²SCAN": 1.0, "RPBE": 0.93}, "range_of_the_methods_in_decades": 1.2}}}, "agreement_of_the_methods": "Each of the defect's volumes and slopes has 3 methods. Of the 5 that aren't close to zero, they differ on the sign of 1 (the migration volume), and their range is a median 31% of the largest size.", "series_in_PBEsol": {"hydrostatic_pressure": {"volume_change_%": [-1.5, 0.0, 1.5], "pressure_GPa": [2.82, 0.0, -2.65], "lowest_form": {"mean_distance_from_Re_to_its_8_nearest_Nb_Å": [2.746, 2.756, 2.767], "mean_distance_from_an_empty_site_of_Nb_to_its_neighbours_Å": [2.688, 2.706, 2.724]}, "saddle": {"mean_distance_from_Re_to_its_6_nearest_Nb_Å": [2.729, 2.74, 2.75], "mean_distance_from_an_empty_site_of_Nb_to_its_neighbours_less_any_that_has_left_its_site_Å": [2.741, 2.756, 2.771]}, "barrier_eV": [1.805, 1.803, 1.8]}, "biaxial_strain_on_(1 1 0)_unless_another_is_named": {"strain_%": [-2.0, -1.0, 0.0, 1.0, 2.0], "stress_GPa": [-2.98, -1.47, 0.0, 1.09, 1.8], "volume_change_per_unit_strain": 0.49, "lowest_form": {"plane": ["(1 1 0)", "(1 1 0)", null, "(0 1 -1)", "(0 1 -1)"], "mean_distance_from_Re_to_its_8_nearest_Nb_Å": [2.751, 2.753, 2.756, 2.761, 2.765], "mean_distance_from_an_empty_site_of_Nb_to_its_neighbours_Å": [2.693, 2.699, 2.706, 2.712, 2.72]}, "saddle": {"plane": ["(1 -1 0)", "(1 -1 0)", null, "(1 1 0)", "(1 1 0)"], "mean_distance_from_Re_to_its_6_nearest_Nb_Å": [2.745, 2.745, 2.74, 2.749, 2.754], "mean_distance_from_an_empty_site_of_Nb_to_its_neighbours_less_any_that_has_left_its_site_Å": [2.749, 2.753, 2.756, 2.763, 2.769]}, "barrier_eV": [1.714, 1.757, 1.803, 1.756, 1.726]}, "uniaxial_stress_along_[1 0 0]_unless_another_is_named": {"strain_%": [-1.0, 0.0, 1.0], "stress_GPa": [-1.64, 0.0, 1.69], "volume_change_per_unit_strain": 0.3, "lowest_form": {"direction": ["[0 1 0]", null, "[1 0 0]"], "mean_distance_from_Re_to_its_8_nearest_Nb_Å": [2.754, 2.756, 2.759], "mean_distance_from_an_empty_site_of_Nb_to_its_neighbours_Å": [2.702, 2.706, 2.711]}, "saddle": {"mean_distance_from_Re_to_its_6_nearest_Nb_Å": [2.738, 2.74, 2.743], "mean_distance_from_an_empty_site_of_Nb_to_its_neighbours_less_any_that_has_left_its_site_Å": [2.753, 2.756, 2.759]}, "barrier_eV": [1.792, 1.803, 1.793]}}, "run_times": ["PBEsol relaxation and search for lower states of the perfect supercell, in the DFT code (128 atoms): 72 s on 32 vCPUs (AMD EPYC).", "PBEsol relaxation and search for lower states, in the DFT code (127 atoms): 508 s on 32 vCPUs (Intel Xeon).", "PBEsol relaxations and searches for lower states under strain of the perfect supercell, in the DFT code, 6 runs (128 atoms): 153 to 750 s each on 32 vCPUs (AMD EPYC, AMD EPYC 9755, Intel Xeon).", "PBEsol relaxations and searches for lower states under strain, in the DFT code, 3 runs (127 atoms): 846 to 3,097 s each on 32 vCPUs (AMD EPYC, Intel Xeon).", "PBEsol saddle search, in the DFT code, 2 runs: 1,009 to 1,143 s each on 32 vCPUs (Intel Xeon).", "PBEsol saddle search and search for lower states, in the DFT code (127 atoms): 3,322 s on 32 vCPUs (AMD EPYC).", "PBEsol saddle searches and searches for lower states under strain, in the DFT code, 3 runs (127 atoms): 1,412 to 4,347 s each on 32 vCPUs (AMD EPYC, Intel Xeon).", "r²SCAN relaxation and search for lower states of the perfect supercell, in the DFT code (128 atoms): 108 s on 32 vCPUs (Intel Xeon).", "r²SCAN relaxation and search for lower states, in the DFT code (127 atoms): 763 s on 32 vCPUs (Intel Xeon).", "r²SCAN saddle search and search for lower states, in the DFT code (127 atoms): 1,600 s on 32 vCPUs (Intel Xeon).", "RPBE relaxation and search for lower states of the perfect supercell, in the DFT code (128 atoms): 79 s on 32 vCPUs (AMD EPYC).", "RPBE relaxation and search for lower states, in the DFT code (127 atoms): 1,349 s on 32 vCPUs (Intel Xeon).", "RPBE saddle search and search for lower states, in the DFT code (127 atoms): 862 s on 32 vCPUs (Intel Xeon)."]}